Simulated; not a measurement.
{"formula": "La4NiGa12", "space_group": "Im-3m", "property": "optical response and colour of a metal", "method": {"name": "r²SCAN", "program": "dft", "known_error": "In our tests on 21 metals, its reflectance near 633 nm missed the measured one by 4 percentage points in the median, but by 19 to 28 in copper, TiN and AuAl₂, and in an earlier test by 38 in VN."}, "notes": ["The spectrum is that of independent particles, without local fields or spin–orbit coupling. The free electrons' damping isn't calculated, but taken as 0.1 eV. The transitions between bands are smeared by 0.1 eV, and their lifetimes, which would smooth peaks and dips, are left out.", "A reflectance is a flat surface's at normal incidence, and the colour is that of its mirror reflection in daylight. They and ε are means over polarisations. The film is free-standing and has that mean ε, and the sunlight is AM1.5G. The sphere is far smaller than the wavelength, and a value for a range is a mean over photon energy.", "r²SCAN misplaces the f levels of La, so the transitions from or to them are unreliable.", "The lowest plasmon is taken as the first energy at which ε₁ rises through zero with an ε₂ under 2, or under 5 if that zero is sharp. The strongest peak of energy loss can lie far higher. Over 8 eV ε₁ often grazes zero, so the plasmon can be many eV wide, and another zero could have counted. Its energy hasn't been tested against measurement."], "structure": {"cell": {"a": 8.861}, "sites": [["La", "8c", 0.25, 0.25, 0.25], ["Ni", "2a", 0, 0, 0], ["Ga", "12d", 0.25, 0, 0.5], ["Ga", "12e", 0.2909, 0, 0]], "relaxed_in": "r²SCAN", "starting_structure": "a guess, made by putting other elements into another crystal's structure, and relaxing or resizing it with learned potentials"}, "values": {"unscreened_plasma_energy_of_free_electrons_eV": 3.58, "lowest_plasmon_eV": 13.59, "interband_onset_eV": null, "reflectance_percent": {"450 nm": 67, "550 nm": 70, "633 nm": 68, "650 nm": 68}, "permittivity_at_633_nm": {"ε1": -12, "ε2": 31}, "interband_ε2": {"0.5 eV": 98, "0.75 eV": 63, "1 eV": 54, "1.25 eV": 45, "1.5 eV": 44, "2 eV": 30, "3 eV": 11, "5 eV": 8.3}, "plasmonic_quality_−ε1/ε2_at_633_nm": 0.39, "colour_CIELAB": {"L*": 87, "a*": -2, "b*": 1, "C*": 2}, "sunlight_absorbed_by_an_opaque_piece_percent": 31, "daylight_through_a_10_nm_film_percent": 15, "absorption_of_a_small_sphere_in_water_um2_per_um3": {"400 to 700 nm": 12, "700 to 1350 nm": 3.2}, "mean_interband_ε2_from_800_to_2500_nm": 56}, "ground_state": {"method": "r²SCAN", "program": "dft", "energy_above_hull_meV_per_atom": 137, "magnetic_order": "none"}, "notes_on_the_results": {"notes": ["With the transitions between bands, the lowest plasmon lies at 13.59 eV, where the mean ε₁ rises through zero and ε₂, with the free electrons' part, is 0.23.", "Up to 8 eV, the mean ε₂ of the transitions between bands has a local peak of 8.5 at 5.4 eV. It is already over 1 at 0.3 eV, the lowest energy that is looked at, so no onset is given. A clear window, in which it stays under 1 just above the plasmon, is looked for only where the plasmon lies under 5 eV.", "The absorption of a small sphere of it in water has no strong, clear peak between 0.5 and 5 eV, but rises to 63 μm² per μm³ by 5 eV. The sphere's plasmon needs ε₁ near −3.5 and a small ε₂."]}, "run_times": {"this_property": ["r²SCAN single point with independent-particle optics (17 atoms, 6×6×6 k-mesh, 263 bands, k·p interpolation between the k-points): 85 s on 4 vCPUs (AMD EPYC)."]}}